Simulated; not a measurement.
{"formula": "Li3AgSe2", "space_group": "Ibam", "property": "refractive index and optical absorption", "method": {"name": "r²SCAN by independent particles, moved to HSE06's gap, without excitons, local fields, phonons or spin–orbit coupling", "program": "dft", "known_error": "In our tests on 54 crystals with direct gaps over 1.2 eV, it missed the refractive index measured below the gap by 3% on average, while Abbe numbers were about a quarter too high, and absorption near the edge was often only half the measured."}, "notes": ["The onsets share the error of HSE06's gap. In our tests on 80 compounds of Cu or Ag, HSE06 missed the measured gap by 0.35 eV on average, and was usually too narrow.", "Coordinates of k are in the reciprocal axes of the conventional cell.", "The remaining notes are on the crystal's structure and ground state.", "r²SCAN puts Cu's and Ag's filled d levels too high, so such a compound's gap is typically 0.6 to 1.1 eV too narrow, and can close."], "values": {"refractive_index_at_long_wavelengths": 2.24, "electronic_permittivity": 5.03, "refractive_index_at_589_nm": 2.37, "refractive_index_at_589_nm_by_polarisation": {"along a": 2.39, "along b": 2.36, "along c": 2.35}, "birefringence_at_long_wavelengths": 0.041, "birefringence_at_589_nm": 0.032, "abbe_number": 13, "onset_of_direct_absorption_at_1_per_μm_eV": 3.58, "onset_above_band_gap_eV": 0.44, "onset_of_direct_absorption_at_10_per_μm_eV": 3.95, "direct_absorption_at_589_nm_per_μm": 0, "efficiency_of_an_ideal_solar_cell_0.5_μm_thick_by_direct_absorption_percent": 1.3}, "structure": {"cell": {"a": 6.165, "b": 12.195, "c": 6.303}, "sites": [["Li", "4a", 0, 0, 0.25], ["Li", "8g", 0, 0.2679, 0.25], ["Ag", "4d", 0.5, 0, 0], ["Se", "8j", 0.2107, 0.1397, 0]], "relaxed_in": "r²SCAN", "starting_structure": "a calculated one, made by putting other elements into a structure from the Materials Project or the Crystallography Open Database and relaxing it with the learned potential PET-OMat"}, "ground_state": {"method": "r²SCAN", "program": "dft", "energy_above_hull_meV_per_atom": 18, "magnetic_order": "none"}, "notes_on_the_results": {"notes": ["Every transition is moved up by 0.44 eV, which makes the least direct gap 3.15 eV, as in HSE06. That is also its band gap.", "The transition across r²SCAN's least direct gap, at the zone-boundary point k = (0, 1, 0), is weak: its Kane energy 2|p|²/m is 0.48 eV, as a mean over polarisations (0.00 along a, 1.4 along b and 0.00 along c). The first transition at that point whose mean Kane energy is 1 eV or more lies 0.81 eV higher.", "Direct absorption that is under 1 per μm, but can still matter in a thick piece, begins at the least direct gap of 3.15 eV.", "The polarisations' onsets lie close together: their spread, from where one reaches 1 per μm to where all do, is 0.05 eV.", "Up to 10 eV, the mean ε₂, smoothed by 0.1 eV, has peaks of 8.2 at 4.8 eV, 9.0 at 5.7 eV and 6.4 at 7.9 eV.", "Sunlight (AM1.5G) offers 1.2 mA/cm² above the band gap of 3.15 eV, of which a film 500 nm thick on a mirror, with no reflection at its front, absorbs 0.5. With only the radiative loss of a perfect absorber with that gap, a film's efficiency would be 1.3%."]}, "run_times": {"this_property": ["HSE06 single point with band energies (12 atoms, 48 k-points, bands at 2 k-points): 11 s on 16 vCPUs (Intel Xeon).", "r²SCAN single point with independent-particle optics (12 atoms, 75 k-points, 107 bands, k·p interpolation between the k-points): 61 s on 4 vCPUs (Intel Xeon).", "r²SCAN single point with independent-particle optics (12 atoms, 75 k-points, 1 k-point for the optics, 23 empty bands): 18 s on 4 vCPUs (Intel Xeon).", "Together these used 8.2 vCPU-minutes."]}}